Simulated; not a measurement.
{"formula": "Ni2TiGa", "space_group": "Fm-3m", "property": "electron–phonon coupling and superconductivity", "method": {"name": "Harmonic phonons and their coupling to the electrons by linear response in r²SCAN, without spin–orbit coupling, and then the isotropic Eliashberg equations, with an assumed μ* of 0.13, the conventional value (arXiv:cond-mat/9604124), which we take at the phonons' root mean square energy", "program": "dft", "known_error": "In our tests on 39 superconductors it gave 0.3 to 5.5 times the measured transition temperature, and typically 1.3 times, on 20 its λ was typically 1.5 times the value inferred from experiment, and a few metals that hardly superconduct, or don't, got transitions of up to 12 K."}, "notes": ["The mesh of phonons stands for a supercell 12 Å wide. The electrons' smearing of 0.4 eV, with which the phonons were calculated, can hide a weak charge-density wave. For the sums over the Fermi surface, the phonons and their coupling were interpolated onto a much denser mesh.", "Spin fluctuations are left out, and if they are strong here they would lower the transition, or remove it.", "In our test, V and two compounds of Ni got three to five times their measured transitions, and other crystals that are rich in V, Cr or Ni may too.", "Our own script gets the gap at 0 K, which is Δ and not 2Δ, from the isotropic transition by Mitrović's fit, the coherence length from that gap, and the penetration depth from λ and the plasma energy, as means over directions for a crystal without defects."], "structure": {"cell": {"a": 5.833}, "sites": [["Ni", "8c", 0.25, 0.25, 0.25], ["Ti", "4a", 0, 0, 0], ["Ga", "4b", 0.5, 0.5, 0.5]], "relaxed_in": "r²SCAN", "starting_structure": "a measured one from the Crystallography Open Database"}, "values": {"electron_phonon_coupling_lambda": 0.81, "lambda_by_the_element_that_moves": {"Ni": 0.57, "Ti": 0.09, "Ga": 0.15}, "three_lowest_branches_share_of_lambda_percent": 66, "most_strongly_coupled_share_of_the_zone_that_gives_half_of_lambda_percent": 35, "superconducting_temperature_K": 4.8, "superconducting_temperature_at_other_mu_star_K": {"0.10": 6.1, "0.16": 3.6}, "superconducting_temperature_anisotropic_K": 5.2, "superconducting_temperature_by_mcmillans_formula_K": 5.2, "superconducting_temperature_by_allen_and_dynes_formula_K": 5.4, "superconducting_gap_meV": 0.76, "gap_spread_percent": 55, "london_penetration_depth_nm": 66, "coherence_length_nm": 46, "sommerfeld_coefficient_with_phonon_enhancement_mJ_per_K2_per_mol_of_formula_units": 14, "states_of_both_spins_at_fermi_level_per_eV_per_atom": 0.84, "plasma_energy_eV": 4.0, "root_mean_square_fermi_speed_1e6_m_per_s": 0.3, "coupling_weighted_logarithmic_mean_phonon_energy_meV": 11, "coupling_weighted_root_mean_square_phonon_energy_meV": 15, "lambda_times_mean_square_phonon_energy_meV2": 180, "phonon_energy_below_which_half_of_lambda_lies_meV": 12, "highest_phonon_energy_meV": 34}, "ground_state": {"method": "r²SCAN", "program": "dft", "energy_above_hull_meV_per_atom": 0, "magnetic_order": "none"}, "notes_on_the_results": {"notes": ["The anisotropic transition temperature is from equations that let the gap vary over the Fermi surface, and follow the density of states away from the Fermi level. At a quarter of that temperature, the middle 90% of the states at the Fermi level have gaps of 0.50 to 0.95 meV, a spread of 55% of their mean.", "With an eighth of the points on the mesh for the Fermi surface, λ comes out within 1%, and the transition within 0.1 K. The full mesh's density of states is within 3% of the converged one. The phonons' own mesh wasn't refined. The phonons were calculated directly at none of the wavevectors that would double the primitive cell, so an instability there could be missed."]}, "run_times": {"this_property": ["r²SCAN single point (4 atoms, 6×6×6 k-mesh): 4 s on 4 vCPUs (AMD EPYC).", "r²SCAN relaxation, 2 runs (4 atoms): 6 s (9×9×9 k-mesh, 4 steps) and 12 s (16×16×16 k-mesh, 2 steps) on 4 vCPUs (AMD EPYC).", "r²SCAN DFPT electron–phonon coupling with its ground state, Boltzmann resistivity and Eliashberg equations (4 atoms, 9×9×9 k-mesh, 3×3×3 q-mesh, 24×24×24 fine k- and q-mesh): 7.2 min on 16 vCPUs (AMD EPYC).", "Together these used 1.9 vCPU-hours."]}}